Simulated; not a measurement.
{"formula": "Cs3ClF6", "space_group": "Immm", "property": "relaxed structure and formation energy", "method": {"name": "r²SCAN", "program": "dft", "known_error": "On oxides and halides in our tests, it missed measured formation enthalpies by 0.07 eV per atom and volumes by 1% on average. Its competing phases and elements may have used any of our builds. Put on one zero, their energies agreed within 0.13 meV per atom in nine of ten, but about one magnetic run in fifty ended in another state."}, "notes": ["The hull is built from a list of measured and predicted phases of these elements, in the same method. Most of those were relaxed by a learned potential and then loosely by DFT, which in a few left the potential's cell as it was.", "A label such as Cs1 counts that element's sites, in the structure's order.", "The formation energy is relative to bcc Cs, Cl₂ molecules and F₂ molecules.", "The gap of a halide in r²SCAN is typically 25 to 35% too narrow, by our tests."], "structure": {"cell": {"a": 4.996, "b": 6.051, "c": 15.019}, "sites": [["Cs", "2a", 0, 0, 0], ["Cs", "4j", 0.5, 0, 0.2785], ["Cl", "2c", 0.5, 0.5, 0], ["F", "4i", 0, 0, 0.1886], ["F", "8l", 0, 0.2124, 0.4149]], "relaxed_in": "r²SCAN", "before_relaxation": {"source": "a calculated one from the Alexandria database", "space_group": "P2_1/c", "cell": {"a": 4.723, "b": 7.426, "c": 15.663, "beta": 104.33}, "sites": [["Cs", "2a", 0, 0, 0], ["Cs", "4e", 0.2224, 0.1314, 0.7295], ["Cl", "2d", 0.5, 0, 0.5], ["F", "4e", 0.2105, 0.1195, 0.4205], ["F", "4e", 0.2105, 0.5077, 0.6856], ["F", "4e", 0.4119, 0.7095, 0.9359]]}}, "values": {"formation_energy_eV_per_atom": -2.062, "energy_above_hull_meV_per_atom": 16, "cohesive_energy_eV_per_atom": 2.92, "band_gap_eV": 2.81, "gap_is_direct": false, "least_direct_gap_eV": 2.83, "density_g_per_cm3": 4.01, "volume_Å3_per_atom": 22.7, "magnetic_order": "none", "dimensions_of_bonding": 3, "is_polar": false, "nearest_neighbours_Å": {"Cl–F": 1.81, "Cs–F": 2.83}, "neighbours": {"Cs1": "10 F (2 at 2.83 and 8 at 3.30 Å, the nearest two 180° apart)", "Cs2": "10 F at 2.84 to 3.48 Å", "Cl": "4 F at 1.81 Å", "F1": "5 Cs (1 at 2.83, 2 at 2.84 and 2 at 3.07 Å)", "F2": "1 Cl at 1.81 Å and 5 Cs (2 at 3.30, 1 at 3.39 and 2 at 3.48 Å)"}, "lowest_mixture_of_other_formulas": [{"formula": "CsClF4", "space_group": "C2/c", "share_of_atoms": 0.6, "formation_energy_eV_per_atom": -1.559, "structure_is_from": "Alexandria"}, {"formula": "CsF", "space_group": "Fm-3m", "share_of_atoms": 0.4, "formation_energy_eV_per_atom": -2.856, "structure_is_from": "the Materials Project"}], "energy_above_that_mixture_meV_per_atom": 16}, "notes_on_the_results": {"notes": ["DFT reaches this structure both by itself and after a learned potential has taken the relaxation's first steps. No distortion of lower symmetry was looked for, except any that an order of spins or orbitals brings, so the crystal may be unstable against one.", "The crystal's relaxation began in space group P2_1/c with 20 atoms in the primitive cell, and ended within 0.03 Å of the higher symmetry of space group Immm.", "Another structure of this formula, one from Alexandria in space group C2/m, is level with the crystal, and has nearly the same volume.", "No moments survive from a start with parallel spins.", "The band gap is indirect, from a point near k = (0.4, 0, 0) to the zone-boundary point k = (0, 0, 1). The least direct gap lies at the zone-boundary point k = (0.5, 0, 0.5). Here k is in the reciprocal axes of the conventional cell."]}, "run_times": {"relaxation_and_ground_state": ["The learned potential PET-MAD, first guess at the structure, which DFT may not use (20 atoms): 13 s on 4 vCPUs (AMD EPYC).", "r²SCAN single point, 3 runs: from 13 s (10 atoms, 48 k-points, spin-polarised) to 36 s (20 atoms, 24 k-points, spin-polarised) on 4 vCPUs (Intel Xeon), summing to 66 s.", "r²SCAN single point (20 atoms, 24 k-points, spin-polarised): 5 s on 16 vCPUs (AMD EPYC).", "r²SCAN relaxation, 6 runs (20 atoms): from 4 s (24 k-points, 3 steps) to 9 s (24 k-points, 10 steps) on 16 vCPUs (AMD EPYC), summing to 40 s.", "r²SCAN relaxation (10 atoms, 48 k-points, 2 steps): 10 s on 4 vCPUs (Intel Xeon).", "r²SCAN single point with band energies, 2 runs (10 atoms, 48 k-points): 12 s (bands at 26 k-points) and 20 s (bands at 63 k-points) on 4 vCPUs (Intel Xeon).", "Together these used 20 vCPU-minutes."]}}